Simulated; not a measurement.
{"formula": "Ba3CuAu2", "space_group": "Pnma", "property": "electric field gradients and quadrupole couplings", "method": {"name": "r²SCAN", "program": "dft", "known_error": "These runs use's own PAW data, which differ from the ground state's."}, "notes": ["The gradients are for atoms at rest. Vzz is the tensor's principal value of largest size. A coupling is the size of eQVzz/h, for the isotope's tabulated quadrupole moment Q (Stone, IAEA, INDC(NDS)-0833, 2021). A site's number counts its element's sites in the structure's order.", "Spin–orbit coupling is left out, which can move the gradients at and beside Au. In our tests it moved some heavy elements' by next to nothing, and Bi's in Bi₂Se₃ by over half."], "caution": "Some of these results are doubtful; see the notes after them.", "structure": {"cell": {"a": 13.121, "b": 4.604, "c": 13.304}, "sites": [["Ba", "4c", 0.0603, 0.25, 0.1266], ["Ba", "4c", 0.2113, 0.25, 0.8078], ["Ba", "4c", 0.3813, 0.25, 0.0602], ["Cu", "4c", 0.1251, 0.25, 0.3726], ["Au", "4c", 0.3008, 0.25, 0.4877], ["Au", "4c", 0.467, 0.25, 0.8179]], "relaxed_in": "r²SCAN", "starting_structure": "a calculated one from the Alexandria database"}, "values": {"sites": {"Ba1": {"Vzz_1e21_V_per_m2": 5.29, "asymmetry": 0.97, "isotope": "137Ba", "quadrupole_coupling_size_MHz": 30.2, "highest_NQR_line_MHz": 17.3}, "Ba2": {"Vzz_1e21_V_per_m2": 4.91, "asymmetry": 0.81, "isotope": "137Ba", "quadrupole_coupling_size_MHz": 28.0, "highest_NQR_line_MHz": 15.5}, "Ba3": {"Vzz_1e21_V_per_m2": 8.22, "asymmetry": 0.21, "isotope": "137Ba", "quadrupole_coupling_size_MHz": 46.9, "highest_NQR_line_MHz": 23.6}, "Cu": {"Vzz_1e21_V_per_m2": 4.26, "asymmetry": 0.0, "isotope": "63Cu", "quadrupole_coupling_size_MHz": 22.6, "highest_NQR_line_MHz": 11.3}, "Au1": {"Vzz_1e21_V_per_m2": 14.9, "asymmetry": 0.87, "Vzz_axis": "along b", "isotope": "197Au", "quadrupole_coupling_size_MHz": 197, "highest_NQR_line_MHz": 110}, "Au2": {"Vzz_1e21_V_per_m2": 21.2, "asymmetry": 0.47, "Vzz_axis": "at 86° to its shortest bond (to Cu)", "isotope": "197Au", "quadrupole_coupling_size_MHz": 280, "highest_NQR_line_MHz": 145}}}, "ground_state": {"method": "r²SCAN", "program": "dft", "energy_above_hull_meV_per_atom": 21, "magnetic_order": "none"}, "notes_on_the_results": {"notes": ["By Löwdin's projections in the DFT code, Au1's d orbitals hold 9.71 electrons, and dxy + dx²−y² − (dxz + dyz)/2 − dz² is 0.00, with z along the axis of Vzz; Au2's d orbitals hold 9.71 electrons, and dxy + dx²−y² − (dxz + dyz)/2 − dz² is 0.00, with z along the axis of Vzz. These counts move charge from anions to cations, so they compare only between sites with like neighbours, and to about 0.03 electron. A positive imbalance makes Vzz more positive, but uneven p orbitals, which aren't counted, often outweigh it.", "The gradient at Au1 and Au2 is less sure than the known error says. Those of linear gold(I) were 11 to 38% too small, and those of square-planar gold(III) up to 1.9 mm/s off, most of all where the measured one is near zero.", "At Ba1, Ba2, Ba3 and Cu, a coarser mesh of k-points may change the gradient by up to a quarter, or by 0.04 × 10²¹ V/m² where it is small.", "Where the asymmetry is near 1, Vzz's sign and axis say little."]}, "run_times": {"this_property": ["r²SCAN single point with electric field gradients (24 atoms, 264 k-points): 2.3 min on 16 vCPUs (Intel Xeon).", "r²SCAN single point with electric field gradients on a coarser k-mesh as a check (24 atoms, 108 k-points): 3.2 min on 4 vCPUs (Intel Xeon).", "r²SCAN single point (24 atoms, 108 k-points): 81 s on 16 vCPUs (Intel Xeon).", "Together these used 72 vCPU-minutes."]}}